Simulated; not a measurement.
{"formula": "LaScCu2Sn2", "space_group": "P-3m1", "property": "orbital make-up of the electronic states", "method": {"name": "r²SCAN, with Löwdin's projections of the states", "program": "our DFT code", "known_error": "In our tests on 61 crystals, our DFT code and VASP agreed within 0.05 eV on a centre and 1 point on a share nine times in ten, but another choice of orbitals often changes a share by 10 to 60% of itself, and typically moves a centre by 0.1 eV, or by 0.3 for an early metal's d and 0.7 for a metal's p."}, "notes": ["Our DFT code projects the states on free atoms' orbitals, made orthogonal by Löwdin's method, and our own script averages over energy, so counts and shares are approximate.", "A shell's centre is the mean energy of the middle 80% of its filled states, over all its element's atoms, and its marks are the means around their 10% and 90% points. Its count includes its share of the bonds, so a formally empty shell has one too.", "Energies are from the Fermi level, and states are counted down to −12 eV, or −17 for La 5d, Sc 3d, Sn 5s and Sn 5p. A shell may have gaps between its marks, so its centre is a mean and needn't be a level. Weight in a distant band can pull a mark far out, and the centre too.", "Densities of states are of both spins, and are converged to about 5%, except beside narrow peaks and in dips. Those at the Fermi level are averaged over about 0.1 eV, so beside a steep edge they take in its tail.", "The rest of the states lies in shells that aren't named, such as most elements' outer s, or in no orbital, as between the atoms. Most metals' empty p shells aren't projected on, so their neighbours' counts and shares take in part of that weight.", "The d shells of La and Sc are wide enough to take in part of the neighbours' states, so their weight in the filled states and at the Fermi level can be too high.", "The f shell of La is empty in the free atom, so its count is mixed in from other states, and its weight in the filled states and at the Fermi level depends much on the projection.", "These states are calculated without spin–orbit coupling, which would split Sn 5p."], "values": {"filled_shells": {"La 5d": {"electrons_per_atom": 2.2, "centre_eV": -2.02, "lower_mark_eV": -6.4, "upper_mark_eV": -0.3}, "La 4f": {"electrons_per_atom": 0.1, "centre_eV": -1.46, "lower_mark_eV": -4.3, "upper_mark_eV": -0.3}, "Sc 3d": {"electrons_per_atom": 1.9, "centre_eV": -2.14, "lower_mark_eV": -5.8, "upper_mark_eV": -0.3}, "Cu 3d": {"electrons_per_atom": 9.7, "centre_eV": -3.29, "lower_mark_eV": -3.9, "upper_mark_eV": -2.5}, "Sn 5s": {"electrons_per_atom": 1.4, "centre_eV": -7.77, "lower_mark_eV": -9.0, "upper_mark_eV": -4.0}, "Sn 5p": {"electrons_per_atom": 3.3, "centre_eV": -2.53, "lower_mark_eV": -4.7, "upper_mark_eV": -0.8}}, "states_at_the_fermi_level_per_eV_per_atom": 0.35, "mean_states_per_eV_per_atom_in_ranges_from_the_fermi_level": {"−1.5 to 0 eV": 0.56, "−0.3 to 0 eV": 0.36, "0 to 0.3 eV": 0.37, "0 to 1.5 eV": 0.51}, "shares_at_the_fermi_level_percent": {"Sc 3d": 32, "La 5d": 31, "Sn 5p": 17, "Cu 3d": 9, "La 4f": 2, "Sn 5s": 1, "the rest": 9}, "states_at_the_fermi_level_per_eV_per_atom_of_its_element": {"La 5d": 0.65, "La 4f": 0.04, "Sc 3d": 0.68, "Cu 3d": 0.089, "Sn 5s": 0.007, "Sn 5p": 0.17}}, "structure": {"cell": {"a": 4.475, "c": 7.569}, "sites": [["La", "1a", 0, 0, 0], ["Sc", "1b", 0, 0, 0.5], ["Cu", "2d", "1/3", "2/3", 0.3367], ["Sn", "2d", "1/3", "2/3", 0.7242]], "relaxed_in": "r²SCAN", "starting_structure": "a calculated one from the Open Quantum Materials Database"}, "ground_state": {"method": "r²SCAN", "program": "our DFT code", "energy_above_hull_meV_per_atom": 5, "magnetic_order": "none"}, "notes_on_the_results": {"notes": ["Within 1.5 eV of the Fermi level the density of states, per eV and atom and averaged over about 0.1 eV, is highest (1.00) at −1.35 eV. It stays above half of that from −1.98 to −0.88 eV, which reaches beyond those 1.5 eV. Within 1.5 eV of the Fermi level it is lowest (0.34) at −0.05 eV.", "The remaining notes are on the crystal's structure and ground state.", "The crystal's relaxation began in space group P3m1 with 6 atoms in the primitive cell, and ended within 0.03 Å of the higher symmetry of space group P-3m1."]}, "run_times": {"this_property": ["Our DFT code, r²SCAN single point with density of states (6 atoms, 405 k-points, 2,601-point k-mesh for the density of states): 22 s on 16 vCPUs (AMD EPYC)."]}}